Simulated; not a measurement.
{"formula": "CsKNaH3", "space_group": "P2_1/m", "property": "orbital make-up of the electronic states", "method": {"name": "r²SCAN, with Löwdin's projections of the states", "program": "our DFT code", "known_error": "In our tests on 61 crystals, our DFT code and VASP agreed within 0.05 eV on a centre and 1 point on a share nine times in ten, but another choice of orbitals often changes a share by 10 to 60% of itself, and typically moves a centre by 0.1 eV, or by 0.3 for an early metal's d and 0.7 for a metal's p."}, "notes": ["Our DFT code projects the states on free atoms' orbitals, made orthogonal by Löwdin's method, and our own script averages over energy, so counts and shares are approximate.", "A shell's centre is the mean energy of the middle 80% of its filled states, over all its element's atoms, and its marks are the means around their 10% and 90% points. Its count includes its share of the bonds, so a formally empty shell has one too.", "Energies are from the valence-band top, and states are counted down to −12 eV, or −17 for Cs 5p and K 3p. A shell may have gaps between its marks, so its centre is a mean and needn't be a level. Weight in a distant band can pull a mark far out, and the centre too.", "The shares of the highest filled and the lowest empty state are means over any states that are degenerate with them. Those within 0.3 eV can differ, since a flatter band nearby can outweigh that state.", "The empty d shell of Cs isn't projected on, so the other atoms' shares take in part of that weight.", "These states are calculated without spin–orbit coupling, which would split Cs 5p.", "The remaining notes are on the crystal's structure and ground state.", "The gap in r²SCAN is typically 20 to 30% too narrow, by our tests."], "caution": "Some of these results are doubtful; see the notes after them.", "structure": {"cell": {"a": 6.867, "b": 4.118, "c": 9.638, "beta": 101.63}, "sites": [["Cs", "2e", 0.1569, 0.25, 0.1811], ["K", "2e", 0.7372, 0.25, 0.4431], ["Na", "2e", 0.3773, 0.25, 0.8573], ["H", "2e", 0.0691, 0.25, 0.6725], ["H", "2e", 0.5373, 0.25, 0.6694], ["H", "2e", 0.6885, 0.25, 0.0464]], "relaxed_in": "r²SCAN", "starting_structure": "a calculated one from the Alexandria database"}, "values": {"filled_shells": {"Cs 5p": {"electrons_per_atom": 6.0, "centre_eV": -8.35, "lower_mark_eV": -8.7, "upper_mark_eV": -8.0}, "K 3p": {"electrons_per_atom": 6.0, "centre_eV": -13.25, "lower_mark_eV": -13.3, "upper_mark_eV": -13.2}, "H 1s": {"electrons_per_atom": 1.6, "centre_eV": -0.76, "lower_mark_eV": -1.6, "upper_mark_eV": -0.3}}, "shares_within_0.3_eV_of_the_valence_band_top_percent": {"H 1s": 92, "the rest": 8}, "shares_within_0.3_eV_of_the_conduction_band_bottom_percent": {"H 1s": 3, "the rest": 97}, "shares_of_the_highest_filled_state_percent": {"H 1s": 95, "the rest": 5}, "shares_of_the_lowest_empty_state_percent": {"the rest": 100}}, "ground_state": {"method": "r²SCAN", "program": "our DFT code", "energy_above_hull_meV_per_atom": 21, "magnetic_order": "none"}, "notes_on_the_results": {"notes": ["The highest energy at which Cs 5p holds most of the states is −7.82 eV, and the next band begins 5.25 eV above that. The highest energy at which K 3p holds most of the states is −13.12 eV, and the next band begins 4.25 eV above that.", "The rest of the states lies in shells that aren't named, such as most elements' outer s, or in no orbital, as between the atoms. At the conduction-band bottom it is so large that the named shells are a poor description. Most metals' empty p shells aren't projected on, so their neighbours' counts and shares take in part of that weight."]}, "run_times": {"this_property": ["Our DFT code, r²SCAN single point with density of states (12 atoms, 72 k-points, 756-point k-mesh for the density of states): 25 s on 16 vCPUs (Intel Xeon)."]}}